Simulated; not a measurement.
{"defect": "a vacancy of O", "passivant": "2 F", "place": "0.7 Å into the amorphous Al₂O₃ from interface 2, β-Ga₂O₃(-201) over amorphous Al₂O₃", "stack": "amorphous Al₂O₃ on β-Ga₂O₃(-201)", "series": ["the passivants of one O vacancy (at O254, a vacancy of O) in a stack of amorphous Al₂O₃ on β-Ga₂O₃(-201), by the passivant"], "model": "The clean cell has 270 atoms and is 10.6 × 10.6 Å in the plane. It repeats 14 Å of β-Ga₂O₃ and 11 Å of amorphous Al₂O₃, with no vacuum. The periodic stack has 14 Å of β-Ga₂O₃(-201), at its own lattice, and 11 Å of amorphous Al₂O₃, with two abrupt interfaces and no hydrogen. The glass was melted and quenched between the crystal's faces, with springs to keep the crystal whole, on the learned potential NEP89, and then annealed on the learned potential PET-MAD, while a restraint kept the layers from polarising along the normal. This one was chosen from 8 that r²SCAN relaxed, by their energies, gaps, built-in fields and odd coordinations. r²SCAN aged it by keeping whichever of 350 local disturbances lowered it, and relaxed its atoms and its period. It keeps a mean in-plane tension of 4 GPa, the interfaces' own included. It is one model of many possible local structures. The Al₂O₃ has partly ordered, following the crystal, with its O in five planes, so it is no true glass, though its band edges are taken as the glass's.", "method": "Plane-wave PAW DFT in our DFT code, with waves that fade out about a cutoff of 510 eV and end at 561, the one k-point (¼, ¼, ¼) and 0.01 eV of Gaussian smearing. The meta-GGA r²SCAN and the screened hybrid HSE06 each relaxed all the atoms, at a fixed lattice. The learned potential PET-MAD, which knows no charge, relaxed 50 starts of the bare defect and 56 with the passivant, and proposed their forms. Rough neutral single points, and then the relaxed states' orbitals, suggested which charges could be stable with the Fermi level between about 0.0 and 5.8 eV on HSE06's scale below. No charge past ±4 was tried, nor past ±2 in a cell that differs from the clean one only by an O atom or an added H. r²SCAN relaxed the likeliest forms, and any that were built by rule, with the charge +2, +1, 0, −1 or −2 when bare and +2, +1 or 0 with the passivant. In each charge that the bare defect or the passivated one held, it also relaxed any new form among the lowest two that another learned potential found from those forms and 32 or more distortions. For the bare and the passivated defect that search had two rounds, whose starts and forms are counted together, repeats included. The second had more and other distortions, and handed up to twice as many forms to r²SCAN. HSE06 relaxed the lowest of them, and further starts. Each charge's lowest state was then solved again with a free spin and a search for lower electronic states. A charge counts only if it stays at the defect, and its periodic images are removed by this study's own solution of Komsa and Pasquarello's model for layered dielectrics. The single points are only of the charges that HSE06 holds. So small a cell can't show a shallow level. A layer's band edges are calculated apart, in the same functional on a k-mesh, and lined up by the potential at its inner atoms. They are the bulk material's, and lack a thin layer's confinement, though a monolayer's are those of the lone sheet. A crystal's have r²SCAN's shift from spin–orbit coupling, which nothing else has, and a glass's lie in the tails of its bands. No energy has vibrations or temperature.", "known_errors": "Against 10 measured activation energies of H₂'s reaction with dangling bonds and of the H's loss, with zero-point terms, HSE06 was 0.35 eV off on average (16% of their size). That missed our marks, but beat predicting no change between like cases. The others' mean misses were: HISS 0.36 eV (17%), r²SCAN 0.39 eV (18%). At the Si and Ge of a channel, its barriers counted from H₂ in the gas were on average 0.33 eV too low (21%), and its energies to free an H atom 0.48 eV too high (18%). Some of the measured barriers count from H₂ dissolved in the oxide, which could move that first error by 0.1 eV (6%) either way. Those are all in Si, SiGe, SiC or SiO₂, and no other material's, passivant's or step's energy was checked. r²SCAN's anharmonic X–H stretches were on average 2.6% from 12 measured ones, some of them on free surfaces. That failed our check, as it did no better between like cases than predicting no change. Against 10 measured levels of dangling bonds at Si and SiC under SiO₂, HSE06 was 0.58 eV off on average (28% of the gap). That failed our check, as it did no better between like cases than predicting no change. On Si its +1/0 levels were on average 0.31 eV too low (28%), and its 0/−1 levels 0.13 eV too high (12%). On SiC those of a C adatom over a second-layer C, which may not be the measured centre, were 2.01 eV too high (62%). Against 46 measured levels of main-group defects in bulk crystals, placed in the middle of such stacks' channels, HSE06 gave a value for 43, and was 0.13 eV off on average (7% of the gap). That missed our marks, but beat predicting no change between like cases. Against 24 measured levels of transition metals placed likewise, HSE06 was 0.18 eV off on average (13% of the gap). That passed our check. Against 9 measured levels in insulators, which are less surely assigned, HSE06 gave a value for 7, and was 0.54 eV off on average (8% of the insulator's calculated gap), mostly too low. That missed our marks, but beat predicting no change between like cases. Against 36 measured valence offsets at insulators, HSE06 was 0.73 eV off on average (36% of their size), mostly too low. That missed our marks, but beat predicting no change between like cases. HSE06's isotropic hyperfine couplings were a median of 22% from 9 measured ones. That missed our marks, but beat predicting no change between like cases. This stack's HSE06 barrier for holes from β-Ga₂O₃ into amorphous Al₂O₃, as a mean over its interfaces, is 0.77 eV (14% of the latter layer's calculated gap) under the median of 3 laboratories' measurements, which span 0.8 eV. A 4×4 k-mesh moved r²SCAN's formation energies of seven defects by up to 0.03 eV (about 1%) in a stack on Si that is 12 Å wide, and a Si vacancy's by 0.18 eV (about 5%) in one of 11 Å. The search for forms had one round unless the method says two, and it can miss a lower one, above all in a glass. After one round, a harder search put some charge over 0.1 eV lower in r²SCAN in 18 of 70 random defects, by 0.55 eV on average (19% of those formation energies) and up to 1.3. After two, a third round did so in 8 of 50 others, by 0.47 eV on average (23% of those formation energies) and up to 1.0. A state with fewer than two unpaired electrons had our DFT code's light search for lower electronic states, and its standard one lowered none of 180 such states. In 139 defects, VASP's r²SCAN levels on the same structures differed by 0.02 eV on average (0.8% of the first layer's HSE06 gap). In 73 cases drawn at random, a wider search from another seed found a passivated form over 0.1 eV lower in r²SCAN for 21, by up to 3.44 eV (74% of its binding energy). In 69 cases, VASP's r²SCAN binding energy on the same structures differed by 0.03 eV on average (0.5%).", "notes": ["The lone interstitial: In HSE06's charge −1 it brings the new bonds Ga37–F271 and Ga38–F271. Charge +1 is lower in part of the gap, with holes in a new bond between two of the stack's anions beside the F.", "In HSE06 the valence band of amorphous Al₂O₃ reaches into the gap of β-Ga₂O₃, to 0.71 eV, so a level or a Fermi level under that lies in that band.", "Bare: No vacancy was annealed. An ionic glass can close up around an ionised one, so charge +2 may reach lower forms, which would raise its levels. In two bulk cells of amorphous IGZO, anneals gained 0.5 to 0.9 eV, though much of that may have been the glass's own ageing.", "Bare: The defect may have further levels in its own layer's wider gap, since a charge whose orbital lies in the bands of β-Ga₂O₃ can't be kept on it here.", "With the passivant: In HSE06 these atoms have left their sites in the clean stack, by up to 2.2 Å: in charge +1 and 0, Al185. The energies and levels of such a charge include that rearrangement.", "With the passivant: The defect may have further levels in its own layer's wider gap, since a charge whose orbital lies in the bands of β-Ga₂O₃ can't be kept on it here.", "With the passivant: A level within about 1 eV of an edge of amorphous Al₂O₃ may be that of a carrier which the glass traps by itself, beside the defect."], "conventions": "Edges, levels and orbitals count from each functional's own valence edge of β-Ga₂O₃, where that layer comes nearest to the bare defect, though a lone interstitial inside that layer counts from the edge at its own place. A built-in field makes that edge vary with depth, which moves any energy that changes the charge. A binding energy is what it takes to remove the passivant, and a reaction energy is negative where passivation gives energy off. An energy at an edge or at mid-gap has the Fermi level there in β-Ga₂O₃, and each defect in its lowest held charge. Atoms keep their numbers in the clean stack, added ones follow those, and z runs across the layers. Each near atom is at its periodic image nearest the defect, so a bond may cross the cell's edge. An IAO charge is an atom's charge in our DFT code's intrinsic atomic orbitals.", "band_edges_eV": {"HSE06": {"β-Ga₂O₃": {"valence": 0.0, "conduction": 4.19}, "amorphous Al₂O₃": {"valence": 0.71, "conduction": 6.15}}, "HISS": {"β-Ga₂O₃": {"valence": 0.0, "conduction": 5.35}, "amorphous Al₂O₃": {"valence": 0.76, "conduction": 7.26}}, "TASK": {"β-Ga₂O₃": {"valence": 0.0, "conduction": 4.22}, "amorphous Al₂O₃": {"valence": 0.73, "conduction": 6.84}}, "r²SCAN": {"β-Ga₂O₃": {"valence": 0.0, "conduction": 3.02}, "amorphous Al₂O₃": {"valence": 0.67, "conduction": 5.05}}, "G₀W₀ from HSE06, in the bulk crystal, on HSE06's scale, with no like correction to the defect's levels": {"known_error": "G₀W₀'s edges aren't shown to be better than the hybrids'. It has no vertex terms or vibrations, its gap of Si is 1.41 eV, or 26% over the 1.12 measured at room temperature, and a start from r²SCAN made seven crystals' gaps 6 to 15% narrower.", "β-Ga₂O₃": {"valence": -1.09, "conduction": 4.38}}}, "binding_energy_eV": {"against 2 free F atoms": {"with both in charge +1": {"HSE06": 8.34, "HISS": 8.62, "r²SCAN": 9.14}, "with both in charge 0": {"HSE06": 11.05, "HISS": 11.61, "r²SCAN": 11.76}, "at the valence edge": {"HSE06": 4.5, "HISS": 3.95, "r²SCAN": 6.22}, "at mid-gap": {"HSE06": 7.71, "HISS": 7.83, "r²SCAN": 9.03}, "at the conduction edge": {"HSE06": 11.05, "HISS": 11.61, "r²SCAN": 11.76}}, "against 2 separate atoms of interstitial F, as found at one place 4.5 Å into the β-Ga₂O₃": {"at the valence edge, with that as the fluoride ion": {"HSE06": 7.84, "r²SCAN": 7.12}, "at mid-gap, with that as the fluoride ion": {"HSE06": 6.86, "r²SCAN": 6.92}, "at the conduction edge, with that as the fluoride ion": {"HSE06": 6.01, "r²SCAN": 6.63}, "at the valence edge, with that in its lowest charge, which in HSE06 is +1": {"HSE06": 0.43, "r²SCAN": 3.56}}}, "reaction_energy_at_mid-gap_eV": {"exchanging atoms with F₂ molecules": {"HSE06": -6.15, "HISS": -6.53, "r²SCAN": -7.32}, "from 2 HF, giving off H₂": {"HSE06": -0.34, "HISS": -0.45, "r²SCAN": -1.69}}, "effect on the gap of β-Ga₂O₃": {"bare, it has a deep level in the gap; with the passivant, it has a deep level in the gap": ["HSE06", "HISS", "TASK", "r²SCAN"]}, "lowest_held_charges_as_the_Fermi_level_rises_through_that_gap": {"bare": {"HSE06": ["+2", "0"], "HISS": ["+2", "0"], "TASK": ["+2", "0"], "r²SCAN": ["+2", "0"]}, "passivated": {"HSE06": ["+1", "0"], "HISS": ["+1", "0"], "TASK": ["+1", "0"], "r²SCAN": ["+1", "0"]}}, "charge_transition_levels_eV": {"bare": {"+2/+1, which are never the lowest together in HSE06": {"HSE06": 3.85, "HISS": 4.67, "TASK": 3.29, "r²SCAN": 2.92}, "+2/0": {"HSE06": 3.77, "HISS": 4.57, "TASK": 3.2, "r²SCAN": 2.87}, "+1/0, which are never the lowest together in HSE06": {"HSE06": 3.69, "HISS": 4.46, "TASK": 3.1, "r²SCAN": 2.83}}, "passivated": {"+1/0": {"HSE06": 0.98, "HISS": 1.48, "TASK": 0.03, "r²SCAN": 0.21}}}, "agreement_of_the_functionals": {"spread_of_the_binding_energy_at_mid-gap": "1.32 eV, or 17% of HSE06's binding energy", "all_give_the_reaction_with_the_elements_one_sign": true}, "bare_at_mid-gap_in_HSE06": [{"charge": "+2", "net_spin_moment_mu_B": 0, "atoms": [{"atom": "Al185", "bonds_angstrom": {"O229": 1.741, "O127": 1.775, "O135": 1.804, "O208": 1.806}, "bond_angles_degrees": [89.4, 92.7, 103.9, 115.3, 123.3, 130.8], "iao_charge": 1.36, "iao_charge_in_the_clean_stack": 1.32}, {"atom": "Ga3", "bonds_angstrom": {"O149": 1.799, "O135": 1.865, "O146": 1.922, "O216": 2.034, "O267": 2.276}, "iao_charge": 1.13, "iao_charge_in_the_clean_stack": 1.12}, {"atom": "Ga1", "bonds_angstrom": {"O147": 1.824, "O139": 1.847, "O146": 1.934, "O204": 2.13, "O252": 2.237}, "iao_charge": 1.14, "iao_charge_in_the_clean_stack": 1.13}, {"atom": "Al178", "bonds_angstrom": {"O237": 1.764, "O213": 1.813, "O207": 1.814, "O216": 1.892, "O204": 1.962}, "iao_charge": 1.28, "iao_charge_in_the_clean_stack": 1.26}, {"atom": "Ga8", "bonds_angstrom": {"O91": 1.86, "O116": 1.9, "O122": 1.934, "O113": 1.975, "O138": 2.066}, "iao_charge": 1.12, "iao_charge_in_the_clean_stack": 1.11}, {"atom": "O135", "bonds_angstrom": {"Al185": 1.804, "Ga3": 1.865, "Ga7": 2.04}, "bond_angles_degrees": [91.7, 130.1, 130.5], "iao_charge": -0.8, "iao_charge_in_the_clean_stack": -0.77}], "distances_across_the_defect_angstrom": {"Ga3–Ga1": 3.19, "Ga3–Al178": 3.21, "Al185–Ga3": 3.33, "Ga1–Al178": 3.44, "Al185–Ga1": 3.68, "Al185–Al178": 4.47}, "broken_bonds_angstrom": {"Ga8–O135": 2.83}, "largest_move_of_a_host_atom_angstrom": {"within 5 Å": 0.59, "beyond": 0.12}, "included_correction_for_periodic_images_eV": 0.33}], "passivated_in_HSE06": [{"charge": "+1", "net_spin_moment_mu_B": 1, "atoms": [{"atom": "F271", "bonds_angstrom": {"Al178": 1.975, "Ga3": 2.035, "Ga1": 2.146}, "bond_angles_degrees": [93.8, 101.3, 103.6], "iao_charge": -0.45}, {"atom": "F272", "bonds_angstrom": {"Al185": 1.741, "Ga4": 2.182}, "bond_angles_degrees": [99.8], "iao_charge": -0.5}, {"atom": "Al185", "bonds_angstrom": {"O229": 1.727, "F272": 1.741, "O127": 1.748, "O142": 1.829}, "bond_angles_degrees": [89.6, 94.1, 107.3, 109.7, 118.6, 132.5], "iao_charge": 1.39, "iao_charge_in_the_clean_stack": 1.32}, {"atom": "Ga3", "bonds_angstrom": {"O149": 1.846, "O135": 1.88, "O146": 1.953, "F271": 2.035, "O267": 2.163, "O216": 2.242}, "iao_charge": 1.16, "iao_charge_in_the_clean_stack": 1.12}, {"atom": "Ga1", "bonds_angstrom": {"O139": 1.869, "O147": 1.88, "O146": 1.963, "O204": 2.118, "F271": 2.146, "O252": 2.234}, "iao_charge": 1.16, "iao_charge_in_the_clean_stack": 1.13}, {"atom": "Al178", "bonds_angstrom": {"O207": 1.826, "O237": 1.85, "O213": 1.861, "O216": 1.907, "F271": 1.975, "O204": 1.975}, "iao_charge": 1.28, "iao_charge_in_the_clean_stack": 1.26}, {"atom": "O208", "bonds_angstrom": {"Al151": 1.774, "Al172": 1.789}, "bond_angles_degrees": [161.7], "iao_charge": -0.63, "iao_charge_in_the_clean_stack": -0.9}, {"atom": "O259", "bonds_angstrom": {"Al168": 1.843, "Al151": 1.931, "Al164": 2.003}, "bond_angles_degrees": [87.3, 90.2, 132.4], "iao_charge": -0.73, "iao_charge_in_the_clean_stack": -0.92}], "distances_across_the_defect_angstrom": {"Ga3–Ga1": 3.06, "Ga3–Al178": 3.15, "Ga1–Al178": 3.19, "Al185–Ga3": 4.75, "Al185–Ga1": 5.28, "Al185–Al178": 6.07}, "new_bonds_angstrom": {"Ga1–F271": 2.15, "Ga3–F271": 2.04, "Ga4–F272": 2.18, "O142–Al185": 1.83, "Al178–F271": 1.97, "Al185–F272": 1.74}, "broken_bonds_angstrom": {"O135–Al185": 3.42, "Al185–O208": 3.46}, "largest_move_of_a_host_atom_angstrom": {"within 5 Å": 2.25, "beyond": 0.23}, "hirshfeld_spins": {"O208": 0.56, "O259": 0.35}, "hyperfine_couplings_MHz": [{"atom": "O208", "isotope": "O-17", "isotropic": -55.4, "principal_values": [-248.5, 40.6, 41.6]}, {"atom": "O259", "isotope": "O-17", "isotropic": -70.6, "principal_values": [-195.2, -8.8, -7.8]}, {"atom": "Al151", "isotope": "Al-27", "isotropic": -32.3, "principal_values": [-33.3, -32.9, -30.6]}, {"atom": "F271", "isotope": "F-19", "isotropic": 10.2, "principal_values": [1.4, 1.6, 27.5]}], "localised_orbitals": [{"eV": 2.49, "spin": "down", "filling": 0.0, "share_on_the_near_atoms": 0.58, "largest_shares": {"O208": 0.54, "O259": 0.33}}], "included_correction_for_periodic_images_eV": 0.1}, {"charge": "0", "net_spin_moment_mu_B": 0, "atoms": [{"atom": "F271", "bonds_angstrom": {"Al178": 1.949, "Ga3": 2.013, "Ga1": 2.199}, "bond_angles_degrees": [93.8, 100.5, 103.7], "iao_charge": -0.46}, {"atom": "F272", "bonds_angstrom": {"Al185": 1.745}, "iao_charge": -0.5}, {"atom": "Al185", "bonds_angstrom": {"F272": 1.745, "O127": 1.753, "O229": 1.755, "O208": 1.826}, "bond_angles_degrees": [87.7, 100.0, 101.9, 111.5, 113.9, 140.3], "iao_charge": 1.42, "iao_charge_in_the_clean_stack": 1.32}, {"atom": "Ga3", "bonds_angstrom": {"O149": 1.836, "O135": 1.868, "O146": 1.947, "F271": 2.013, "O216": 2.217, "O267": 2.246}, "iao_charge": 1.15, "iao_charge_in_the_clean_stack": 1.12}, {"atom": "Ga1", "bonds_angstrom": {"O139": 1.86, "O147": 1.863, "O146": 1.965, "O204": 2.086, "F271": 2.199, "O252": 2.248}, "iao_charge": 1.15, "iao_charge_in_the_clean_stack": 1.13}, {"atom": "Al178", "bonds_angstrom": {"O207": 1.831, "O237": 1.853, "O213": 1.863, "O216": 1.904, "F271": 1.949, "O204": 1.98}, "iao_charge": 1.28, "iao_charge_in_the_clean_stack": 1.26}, {"atom": "O135", "bonds_angstrom": {"Ga3": 1.868, "Ga7": 1.917, "Ga8": 1.969}, "bond_angles_degrees": [102.2, 124.0, 124.4], "iao_charge": -0.77, "iao_charge_in_the_clean_stack": -0.77}], "distances_across_the_defect_angstrom": {"Ga3–Ga1": 3.08, "Ga3–Al178": 3.12, "Ga1–Al178": 3.19, "Al185–Ga3": 4.32, "Al185–Ga1": 4.37, "Al185–Al178": 5.05}, "new_bonds_angstrom": {"Ga1–F271": 2.2, "Ga3–F271": 2.01, "Al178–F271": 1.95, "Al185–F272": 1.75}, "broken_bonds_angstrom": {"O135–Al185": 3.32}, "largest_move_of_a_host_atom_angstrom": {"within 5 Å": 1.42, "beyond": 0.11}, "included_correction_for_periodic_images_eV": 0.0, "near_atoms_angstrom": {"O208": [-0.17, 0.87, -1.13], "Al185": [-1.24, 1.1, 0.33], "F271": [1.05, -1.34, -0.03], "O229": [-2.15, -0.3, -0.2], "Al172": [1.58, 0.81, -1.64], "O127": [-1.12, 1.26, 2.08], "O252": [2.42, 1.19, -0.1], "O135": [-0.63, -1.57, 2.21], "O139": [1.6, 0.48, 2.29], "Ga1": [2.69, -0.6, 1.23], "Ga3": [0.49, -2.75, 1.29], "O267": [-1.33, -2.88, -0.04], "Ga7": [0.0, -0.04, 3.18], "O213": [2.2, -0.72, -2.3], "F272": [-2.04, 2.59, -0.11], "Al178": [2.05, -2.33, -1.37], "O207": [0.58, -2.99, -2.23], "O146": [2.28, -2.38, 1.96], "O218": [-3.09, 1.29, -2.05], "O204": [3.56, -1.85, -0.18], "O216": [1.83, -3.77, -0.15], "O245": [-0.87, 3.3, -2.52], "Ga8": [-2.19, -2.12, 3.27], "O142": [-3.88, 1.96, 1.78], "O147": [4.37, -0.2, 1.92], "O149": [0.03, -4.43, 1.87], "O141": [-1.83, 4.16, 1.87], "O237": [3.04, -3.27, -2.63], "Ga4": [-3.5, 3.73, 1.1], "Al158": [-1.8, 4.65, -1.67]}}], "higher_forms_with_the_passivant": {"charge 0": {"HSE06": [{"eV_higher": 0.13, "net_spin_moment_mu_B": 0, "new_bonds_angstrom": {"Ga1–F271": 2.2, "Ga3–F271": 2.0, "O139–Al185": 1.93, "Al159–F272": 1.83, "Al178–F271": 1.9, "Al185–F272": 1.85}, "broken_bonds_angstrom": {"Ga6–O139": 2.78, "O135–Al185": 2.9}}], "r²SCAN": [{"eV_higher": 0.18, "net_spin_moment_mu_B": 0, "new_bonds_angstrom": {"Ga1–F271": 2.19, "Ga3–F271": 2.01, "O139–Al185": 1.95, "Al159–F272": 1.84, "Al178–F271": 1.91, "Al185–F272": 1.85}, "broken_bonds_angstrom": {"Ga6–O139": 2.76, "O135–Al185": 2.91}}, {"eV_higher": 0.34, "net_spin_moment_mu_B": 0, "new_bonds_angstrom": {"Ga3–F271": 2.01, "Ga4–F272": 1.95, "Al158–F272": 1.91, "Al178–F271": 1.94}, "broken_bonds_angstrom": {"Ga8–O135": 2.39}}, {"eV_higher": 0.59, "net_spin_moment_mu_B": 0, "new_bonds_angstrom": {"Ga1–F271": 2.16, "Ga3–F271": 2.0, "Ga4–F272": 2.15, "O142–Al185": 1.88, "Al178–F271": 1.96, "Al185–F272": 1.74}, "broken_bonds_angstrom": {"O135–Al185": 3.5, "Al185–O208": 3.04}}, {"eV_higher": 0.95, "net_spin_moment_mu_B": 0, "new_bonds_angstrom": {"Ga1–F271": 2.14, "Ga3–F271": 2.03, "O128–Al185": 1.9, "Al178–F271": 1.95, "Al185–F272": 1.8}, "broken_bonds_angstrom": {"Ga2–O267": 2.39, "Ga6–O128": 2.82, "Ga11–O128": 3.49, "Ga12–O128": 2.51, "O135–Al185": 3.58, "O138–Al192": 2.6}}]}}, "charges_tried_and_not_held_with_the_passivant": {"HSE06": {"+2": "the charge or a change of bonds went elsewhere in the stack"}, "r²SCAN": {"+2": "a hole lay in the stack's own filled states, wholly or in part"}}, "run_times": ["r²SCAN relaxation in our DFT code, 52 runs (269 to 271 atoms): 60 to 1,546 s each on 16 vCPUs (AMD EPYC, AMD EPYC 9755, Intel Xeon, Intel Xeon 6975P-C, Intel Xeon Platinum 8259CL, Intel Xeon Platinum 8488C).", "search of the defect's forms with the learned potential PET-MAD, 7 runs (269 to 271 atoms): 214 to 521 s each on 16 vCPUs (AMD EPYC, Intel Xeon).", "r²SCAN single point with a search for lower states in our DFT code, 7 runs (269 to 271 atoms): 108 to 585 s each on 16 vCPUs (AMD EPYC, AMD EPYC 9755, Intel Xeon, Intel Xeon 6975P-C).", "r²SCAN rough single points on the proposed forms in our DFT code, 17 runs (269 to 271 atoms): 45 to 325 s each on 16 vCPUs (AMD EPYC, AMD EPYC 9755, Intel Xeon, Intel Xeon 6975P-C).", "relaxations with a learned potential, and not DFT, 18 runs (269 to 271 atoms): 6 to 22 s each on one shared H100.", "HSE06 relaxation in our DFT code, 9 runs (269 to 271 atoms): 278 to 1,284 s each on 16 vCPUs (AMD EPYC, Intel Xeon, Intel Xeon 6975P-C).", "HSE06 single point with a search for lower states in our DFT code, 4 runs (270 to 271 atoms): 558 to 1,859 s each on 32 vCPUs (AMD EPYC, Intel Xeon).", "HSE06 single point with a search for lower states in our DFT code, 5 runs (269 to 271 atoms): 35 to 47 s each on one H100.", "HISS single point with a search for lower states in our DFT code, 5 runs (269 to 271 atoms): 49 to 65 s each on one H100.", "HISS single point with a search for lower states in our DFT code (270 atoms): 734 s on 32 vCPUs (AMD EPYC).", "TASK single point with a search for lower states in our DFT code, 5 runs (269 to 271 atoms): 12 to 16 s each on one H100.", "TASK single point with a search for lower states in our DFT code (270 atoms): 107 s on 16 vCPUs (AMD EPYC).", "r²SCAN relaxation in our DFT code, 19 runs (271 atoms): 10 to 26 s each on one H100.", "r²SCAN single point with a search for lower states in our DFT code, 2 runs (271 atoms): 12 to 18 s each on one H100.", "HSE06 relaxation in our DFT code, 4 runs (271 atoms): 18 to 42 s each on one H100."]}